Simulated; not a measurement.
{"formula": "Sr2Ag2Sn", "space_group": "P4/mbm", "property": "plasma frequency and Fermi velocity", "method": {"name": "r²SCAN", "program": "The DFT code and BoltzTraP2 26.3.1", "known_error": "In our tests on 28 metals, its plasma frequencies missed the measured ones by 13% in the median and were mostly too high, most of all in the magnets Fe and FeSn, at 1.7 and 2.6 times the measured."}, "notes": ["BoltzTraP2 interpolated the bands from 1215 irreducible k-points. The sums over the Fermi surface are at 300 K, without spin–orbit coupling. The plasma frequency is Drude's, unscreened. All electrons are taken to have one mean free path λ, which isn't calculated. Correlations that make electrons heavier are left out."], "caution": "The crystal's structure or ground state is in some doubt; see the notes after the results.", "structure": {"cell": {"a": 8.042, "c": 4.396}, "sites": [["Sr", "4g", 0.1837, 0.6837, 0], ["Ag", "4h", 0.3802, 0.8802, 0.5], ["Sn", "2b", 0, 0, 0.5]], "relaxed_in": "r²SCAN", "starting_structure": "a calculated one from the Alexandria database"}, "values": {"plasma_frequency_eV": 3.85, "rms_fermi_velocity_1e5_m_per_s": 6.35, "resistivity_times_mean_free_path_1e-16_ohm_m2": 22.3, "lowest_plasma_frequency_eV": 2.88, "highest_plasma_frequency_eV": 5.29, "resistivity_times_mean_free_path_along_best_axis_1e-16_ohm_m2": 12.6, "resistivity_times_mean_free_path_along_worst_axis_1e-16_ohm_m2": 36.0}, "ground_state": {"method": "r²SCAN", "program": "dft", "energy_above_hull_meV_per_atom": 105, "magnetic_order": "none"}, "notes_on_the_results": {"notes": ["The plasma frequency is 2.88 eV in the ab plane and 5.29 along c, with a root mean square of 3.85. On their own k-mesh, these sums have 0.40 states per eV and atom at the Fermi level.", "The resistivity times λ is 36.0 × 10⁻¹⁶ Ω m² in the ab plane and 12.6 along c, with a harmonic mean of 22.3.", "The remaining notes are on the crystal's structure and ground state.", "Another structure of this formula, one from OQMD in space group C2/c, lies 95 meV per atom below the crystal."]}, "run_times": {"this_property": ["r²SCAN single point with band energies (10 atoms, 160 k-points, bands at 40 k-points): 29 s on 4 vCPUs (Intel Xeon).", "r²SCAN single point with band energies, 8 runs (10 atoms, 160 k-points): from 10 s (bands at 90 k-points) to 36 s (bands at 1,215 k-points) on 16 vCPUs, summing to 2.4 min.", "BoltzTraP2, band interpolation and Boltzmann transport, 5 runs (10 atoms, 7 bands): from 3 s (40 irreducible k-points) to 13 s (1,215 irreducible k-points) on 4 vCPUs (Intel Xeon), summing to 35 s.", "Together these used 42 vCPU-minutes."]}}